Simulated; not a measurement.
{"formula": "DyRh4B4", "space_group": "P4_2/nmc", "property": "electric field gradients and quadrupole couplings", "method": {"name": "r²SCAN", "program": "our DFT code", "known_error": "In our tests on 74 crystals, 83 quadrupole couplings of various elements lay typically 10% from the measured ones, and within 25% four times in five, though small ones can be far off."}, "notes": ["The gradients are for atoms at rest. Vzz is the tensor's principal value of largest size. A coupling is the size of eQVzz/h, for the isotope's tabulated quadrupole moment Q (Stone, IAEA, INDC(NDS)-0833, 2021).", "In our tests on five metals of lanthanides with 4f in the core, each relaxed in both codes, our DFT code's and VASP's gradients at atoms other than the lanthanide and Pt differed by up to a quarter, and small ones and their asymmetries by more.", "Any hyperfine field from the 4f moments of Dy is left out.", "The remaining notes are on the crystal's structure and ground state.", "Dy is calculated as trivalent, with its 4f electrons held in the core, so their moment and levels are left out. Its PAW file is pslibrary's, regenerated with an added f projector that was set by agreement with VASP."], "caution": "Some of these results are doubtful; see the notes after them.", "values": {"sites": {"Dy": {"Vzz_1e21_V_per_m2": null}, "Rh": {"Vzz_1e21_V_per_m2": -3.03, "asymmetry": 0.53}, "B": {"Vzz_1e21_V_per_m2": -0.42, "asymmetry": 0.48, "Vzz_axis": "at 22° to its shortest bond (to B)", "isotope": "11B", "quadrupole_coupling_size_MHz": 0.414, "highest_NQR_line_MHz": 0.215}}}, "structure": {"origin_choice": 2, "cell": {"a": 5.304, "c": 7.41}, "sites": [["Dy", "2a", 0.75, 0.25, 0.75], ["Rh", "8g", 0.25, 0.5016, 0.6045], ["B", "8g", 0.25, 0.0801, 0.8999]], "relaxed_in": "r²SCAN", "starting_structure": "a calculated one from the Materials Project"}, "ground_state": {"method": "r²SCAN", "program": "our DFT code", "energy_above_hull_meV_per_atom": 16, "magnetic_order_without_4f_moments": "none"}, "notes_on_the_results": {"notes": ["In 10²¹ V/m², Vzz comes out as −12.8 (asymmetry 0.00) at Dy. That isn't given as a value, since the 4f electrons are frozen as a round shell, which leaves out their own gradient.", "By Löwdin's projections, B's p orbital along the axis of Vzz holds 0.87 electrons, and the two across it 0.84 each on average. These counts move charge from anions to cations, so they compare only between sites with like neighbours, and to about 0.03 electron. In our tests an imbalance of under 0.2 electron followed the gradient poorly.", "At Rh, a coarser mesh of k-points may change the gradient by up to a quarter, or by 0.04 × 10²¹ V/m² where it is small."]}, "run_times": {"this_property": ["Our DFT code, r²SCAN single point with electric field gradients, 2 runs (18 atoms): 10 s (490 k-points) and 12 s (864 k-points) on 16 vCPUs (AMD EPYC).", "Our DFT code, r²SCAN single point (18 atoms, 490 k-points): 9 s on 16 vCPUs (AMD EPYC).", "Together these used 8.3 vCPU-minutes."]}}